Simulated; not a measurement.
{"formula": "ZnV2O6", "space_group": "C2/c", "property": "spin–orbit splittings at the band edges", "method": {"name": "r²SCAN with spin–orbit coupling", "program": "dft", "known_error": "In our tests on 11 semiconductors with no atom heavier than tellurium, r²SCAN's split-off energies were typically 5% under the measured ones (in Carrier and Wei, arXiv:cond-mat/0403409), while its gaps are usually too narrow, and its spin splittings have had only one test against measurement (Sakano et al., arXiv:1205.3005)."}, "notes": ["The bands, and so the gap, were made self-consistent with spin–orbit coupling, with no atom moved.", "The crystal has an inversion, which with time reversal keeps every level twofold, so no band's spins are split.", "Coordinates of k are in the reciprocal axes of the conventional cell.", "The remaining notes are on the crystal's structure and ground state.", "In our tests on thirteen oxides of pentavalent V, the gap in r²SCAN was from 13% narrower than the measured one to 30% wider, and more often wider."], "caution": "The crystal's structure or ground state is in some doubt; see the notes after the results.", "structure": {"cell": {"a": 10.151, "b": 8.349, "c": 4.954, "beta": 118.05}, "sites": [["Zn", "4e", 0, 0.2485, 0.25], ["V", "8f", 0.2443, 0.418, 0.0575], ["O", "8f", 0.1332, 0.4293, 0.556], ["O", "8f", 0.1344, 0.0735, 0.5564], ["O", "8f", 0.1382, 0.2491, 0.04]], "relaxed_in": "r²SCAN", "starting_structure": "a calculated one from the Open Quantum Materials Database"}, "values": {"r²SCAN_gap_without_the_coupling_eV": 2.47, "r²SCAN_gap_with_the_coupling_eV": 2.47, "valence_top_at": "near k = (0.14, 0, 0.15)", "conduction_bottom_at": "near k = (0.2, 0, 0.3)", "valence_spin_splitting_meV": 0, "valence_spin_splitting_coefficient_α_eV_Å": 0, "conduction_spin_splitting_meV": 0, "conduction_spin_splitting_coefficient_α_eV_Å": 0}, "measured": ["Measured on ZnV2O6 (C2/m): band gap 2.09 eV (powder, diffuse reflectance)."], "ground_state": {"method": "r²SCAN", "program": "dft", "energy_above_hull_meV_per_atom": 51, "magnetic_order": "none"}, "notes_on_the_results": {"notes": ["Without the coupling, neither edge is a threefold level that lies clear of the other bands, so no split-off energy is given.", "The remaining notes are on the crystal's structure and ground state.", "Another structure of this formula, one from the Materials Project in space group C2/m, lies 46 meV per atom below the crystal."]}, "run_times": {"this_property": ["r²SCAN+SOC single point with band energies (18 atoms, 45 k-points, with a search for the band edges over many further k-points): 15 s on 16 vCPUs (AMD EPYC)."]}}